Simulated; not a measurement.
{"formula": "CoCr4Te8", "space_group": "P-3m1", "property": "plasma frequency and Fermi velocity", "method": {"name": "r²SCAN", "program": "The DFT code and BoltzTraP2 26.3.1", "known_error": "In our tests on 28 metals, its plasma frequencies missed the measured ones by 13% in the median and were mostly too high, most of all in the magnets Fe and FeSn, at 1.7 and 2.6 times the measured."}, "notes": ["BoltzTraP2 interpolated the bands from 92 irreducible k-points. The sums over the Fermi surface are at 300 K, without spin–orbit coupling. The plasma frequency is Drude's, unscreened. All electrons are taken to have one mean free path λ, which isn't calculated. Correlations that make electrons heavier are left out.", "These are the figures of the magnetic order that is given, and can change much with that order.", "The remaining notes are on the crystal's structure and ground state.", "r²SCAN can give a metal moments that are too large, or that the real one lacks, and can choose the wrong order."], "structure": {"cell": {"a": 7.936, "c": 5.998}, "sites": [["Co", "1a", 0, 0, 0], ["Cr", "1b", 0, 0, 0.5], ["Cr", "3e", 0.5, 0, 0], ["Te", "2d", "1/3", "2/3", 0.2487], ["Te", "6i", 0.162, 0.838, 0.7643]], "relaxed_in": "r²SCAN", "starting_structure": "a calculated one, made by putting other elements into a structure from the Materials Project or the Crystallography Open Database and relaxing it with the learned potential PET-OMat"}, "values": {"plasma_frequency_eV": 2.01, "rms_fermi_velocity_1e5_m_per_s": 3.52, "resistivity_times_mean_free_path_1e-16_ohm_m2": 45.5, "lowest_plasma_frequency_eV": 1.78, "highest_plasma_frequency_eV": 2.11, "resistivity_times_mean_free_path_along_best_axis_1e-16_ohm_m2": 41.6, "resistivity_times_mean_free_path_along_worst_axis_1e-16_ohm_m2": 56.2, "spin_polarisation_of_current_percent": 19}, "ground_state": {"method": "r²SCAN", "program": "dft", "energy_above_hull_meV_per_atom": 38, "magnetic_order": "ferromagnetic"}, "notes_on_the_results": {"notes": ["The plasma frequency is 2.11 eV in the ab plane and 1.78 along c, with a root mean square of 2.01.", "The resistivity times λ is 41.6 × 10⁻¹⁶ Ω m² in the ab plane and 56.2 along c, with a harmonic mean of 45.5.", "The mean plasma frequency is 1.54 eV for the majority spin and 1.28 eV for the minority spin, which add in squares. In these sums the two spins have 0.23 and 0.09 states per eV and atom, with root-mean-square velocities of 3.18 and 4.29 × 10⁵ m/s. With one relaxation time, the current's spin polarisation is 19%, in favour of the majority spin."]}, "run_times": {"this_property": ["r²SCAN single point with band energies, 3 runs (13 atoms, 432 k-points, spin-polarised): from 27 s (bands at 37 k-points) to 73 s (bands at 320 k-points) on 16 vCPUs (AMD EPYC), summing to 2.4 min.", "BoltzTraP2, band interpolation and Boltzmann transport, 2 runs (13 atoms, 9 bands): 2 s (92 irreducible k-points) and 3 s (37 irreducible k-points) on 4 vCPUs (AMD EPYC).", "Together these used 38 vCPU-minutes."]}}